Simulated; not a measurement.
{"formula": "Fe2NiPt6", "space_group": "Fmmm", "property": "magnetic moments under pressure", "method": {"name": "r²SCAN, from cells of slightly less and more volume with the shape and atoms relaxed, at 0 K", "program": "dft", "known_error": "In our tests of r²SCAN on three strongly magnetic metals, the net moment's fall with pressure was within 12% of the measured one in two of them, but three times too small in YFe₂, and in 29 crystals whose d ln m/d ln V was 1 or more, another meta-GGA found no magnetic order in half, and typically differed by a factor of two in the rest."}, "notes": ["The values leave out spin–orbit coupling.", "The remaining notes are on the crystal's structure and ground state.", "r²SCAN puts the magnetic metals Cr, Fe and Co too low in energy beside many of their compounds, so one that has been made can seem unstable, most of all where that element is among its competing phases.", "r²SCAN can give a metal moments that are too large, or that the real one lacks, and can choose the wrong order."], "structure": {"cell": {"a": 3.894, "b": 11.232, "c": 11.704}, "sites": [["Fe", "8i", 0, 0, 0.3412], ["Ni", "4a", 0, 0, 0], ["Pt", "8h", 0, 0.3406, 0], ["Pt", "16m", 0, 0.1546, 0.1678]], "relaxed_in": "r²SCAN", "starting_structure": "a calculated one from the Alexandria database"}, "values": {"log_moment_slope_with_log_volume": 0.39, "hydrostatic_bulk_modulus_GPa": 238}, "ground_state": {"method": "r²SCAN", "program": "dft", "energy_above_hull_meV_per_atom": 1, "magnetic_order": "ferromagnetic"}, "notes_on_the_results": {"notes": ["With 2% less and more volume (steps of 0.02 in ln V), and the shape and atoms relaxed, in the same magnetic order, the pressure changes by +5.00 and −4.51 GPa, which is a bulk modulus of 238 GPa. Each 1% of volume changes a by 0.30%, b by 0.38% and c by 0.32%.", "The integral of the spin density's size, which is 1.18 μB per atom, changes by −0.78% when squeezed and by +0.78% when stretched, so d ln m/d ln V is 0.39. The net moment changes by −0.066 and +0.066 μB per formula unit."]}, "run_times": {"this_property": ["r²SCAN relaxation in a fixed cell, 8 runs (9 atoms, 648 k-points, spin-polarised): from 22 s (2 steps) to 47 s (4 steps) on 16 vCPUs (Intel Xeon), summing to 4.5 min."]}}